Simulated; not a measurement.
{"formula": "YMg", "space_group": "Pm-3m", "property": "relaxed structure and ground state", "method": {"name": "r²SCAN+D4", "program": "dft", "in_general": "The crystal is relaxed with density functional theory in a plane-wave PAW code, using r²SCAN+D4, with spin. That is r²SCAN, a meta-GGA functional, with the D4 correction for dispersion forces. DFT starts from a learned potential's guess (PET-MAD or PET-OMat) where that lies near the starting structure, and from the starting structure too where the guess goes far. A few collinear magnetic orders are tried wherever a moment survives, and the relaxation keeps the starting symmetry unless such an order lowers it. All this is at 0 K, for perfectly ordered crystals, without zero-point energy, spin–orbit coupling or a Hubbard U. D4 adds an attraction between pairs of atoms, whose strength goes by their elements, their numbers of neighbours and their estimated charges, and a term for triples. For many elements the pairs' strength can change abruptly with the number of neighbours, which put steps of up to 40 meV per atom in the energies of their measured crystals as we scaled the cells. Such steps turned up with Be, Na, Mg, K, Ca, Cr, Mn, Fe, Co, Ni, Rb, Sr, Tc, Ru, Pd, In, Sn, Cs, Ba, Eu, Re, Os, Tl and Pb, though seldom with some of them. Smaller ones, of up to about 7 meV per atom, also turned up with some of the other elements, most often Mo and W."}, "notes": ["The dispersion term of r²SCAN+D4 can change abruptly with an atom's number of neighbours. As we scaled measured crystals' cells, this put steps of up to 29 meV per atom in the energies of some with Mg. We didn't check this crystal or its elements' references for such a step. One could make its cell and energy wrong."], "values": {"volume_Å3_per_atom": 27.53, "density_g_per_cm3": 3.41, "formation_energy_eV_per_atom": -0.128, "band_gap_eV": 0.0, "magnetic_order": "none"}, "structure": {"cell": {"a": 3.804}, "sites": [["Y", "1a", 0, 0, 0], ["Mg", "1b", 0.5, 0.5, 0.5]], "relaxed_in": "r²SCAN+D4", "starting_structure": "a measured one from the Crystallography Open Database", "before_relaxation": {"space_group": "Pm-3m", "cell": {"a": 3.797}, "sites": [["Y", "1a", 0, 0, 0], ["Mg", "1b", 0.5, 0.5, 0.5]]}}, "measured": ["Measured at an unlisted temperature: a = 3.797 Å (Zanicchi et al., Journal of the Less-Common Metals 142, L31, 1988; COD 1539461). The relaxed volume is 0.6% larger."], "notes_on_the_results": {"notes": ["Relaxed YMg: space group Pm-3m, 2 atoms in the primitive cell, 27.53 Å³ per atom, 3.41 g/cm³", "Neighbours: Y has 8 Mg at 3.29 Å and 6 Y at 3.80 Å. Mg has 8 Y at 3.29 Å [cube]. The shortest Mg–Mg distance is 3.80 Å.", "Formation energy: −0.128 eV per atom, from hcp Y (space group P6_3/mmc, ferromagnetic in r²SCAN+D4, unlike the real metal; the moments lower it by about 40 meV per atom) and hcp Mg (space group P6_3/mmc).", "Magnetism: no moments. No lower state came from starting with parallel or opposed spins.", "Band gap (r²SCAN+D4): none, so it is a metal. The density of states at the Fermi level, averaged over about 0.1 eV, is 1.20 per eV per atom."]}, "run_times": {"this_calculation": ["r²SCAN+D4 single point, 9 runs: from 2 s (2 atoms, 256 k-points, spin-polarised) to 19 s (4 atoms, 512 k-points, spin-polarised, light settings) on 4 vCPUs (AMD EPYC), summing to 59 s.", "r²SCAN+D4 relaxation, 2 runs (2 atoms, 3 steps): 4 s (13×13×13 k-mesh) and 9 s (4,000 k-points) on 4 vCPUs (AMD EPYC).", "r²SCAN+D4 single point with band energies (2 atoms, 864 k-points, bands at 140 k-points): 3 s on 4 vCPUs (AMD EPYC).", "Together these used 5.0 vCPU-minutes."]}}